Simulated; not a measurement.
{"formula": "C2H8NNaO6P2", "space_group": "P-1", "property": "band gap under pressure", "method": {"name": "r²SCAN+rVV10, from cells of slightly less and more volume with the shape and atoms relaxed, at 0 K", "program": "dft", "known_error": "In our tests of r²SCAN on nine mostly stiff crystals without moments, the gap's dE/d ln V was on average 1.0 eV from the measured one and its dE/dP 7 meV per GPa, though a soft crystal's error per GPa can be many times that."}, "notes": ["Its molecules, chains or layers are only weakly bound to one another, so the modulus, and any slope per GPa, is rough.", "The remaining notes are on the crystal's structure and ground state.", "The gap in r²SCAN+rVV10 is typically 20 to 30% too narrow, by our tests."], "structure": {"cell": {"a": 5.502, "b": 7.965, "c": 8.99, "alpha": 98.56, "beta": 101.96, "gamma": 101.45}, "sites": [["Na", "2i", 0.0506, 0.3711, 0.3499], ["C", "2i", 0.2536, 0.1966, 0.7687], ["C", "2i", 0.3002, 0.2928, 0.9362], ["P", "2i", 0.3483, 0.9878, 0.7675], ["P", "2i", 0.4044, 0.3437, 0.6532], ["O", "2i", 0.1703, 0.8855, 0.8591], ["O", "2i", 0.2413, 0.4721, 0.6332], ["O", "2i", 0.2728, 0.8823, 0.6045], ["O", "2i", 0.3138, 0.5941, 0.2754], ["O", "2i", 0.3485, 0.2223, 0.4852], ["O", "2i", 0.3742, 0.9749, 0.1481], ["N", "2i", 0.028, 0.844, 0.3009], ["H", "2i", 0.0824, 0.8962, 0.4183], ["H", "2i", 0.0983, 0.7314, 0.289], ["H", "2i", 0.1316, 0.9254, 0.2441], ["H", "2i", 0.23, 0.4118, 0.9389], ["H", "2i", 0.2014, 0.2111, 1.0031], ["H", "2i", 0.2473, 0.9162, 0.9757], ["H", "2i", 0.4998, 0.188, 0.4549], ["H", "2i", 0.5033, 0.328, 0.9927]], "relaxed_in": "r²SCAN+rVV10", "starting_structure": "a measured one from the Crystallography Open Database"}, "values": {"gap_slope_with_pressure_meV_per_GPa": 118, "gap_slope_with_log_volume_eV": -3.07, "least_direct_gap_slope_with_log_volume_eV": -2.65, "hydrostatic_bulk_modulus_GPa": 26.0}, "ground_state": {"method": "r²SCAN+rVV10", "program": "dft", "energy_above_hull_meV_per_atom": 82, "band_gap_eV": 6.08, "magnetic_order": "none"}, "notes_on_the_results": {"notes": ["With 2% less and more volume (steps of 0.02 in ln V), and the shape and atoms relaxed, the pressure changes by +0.57 and −0.47 GPa, which is a bulk modulus of 26.0 GPa. Each 1% of volume changes a by 0.07%, b by 0.50% and c by 0.46%, and the angles too.", "The r²SCAN+rVV10 gap changes by +60 meV when squeezed and by −63 meV when stretched, so dE/d ln V is −3.07 eV and dE/dP is 118.4 meV per GPa.", "The least direct gap changes by +52 meV when squeezed and by −55 meV when stretched, so its dE/d ln V is −2.65 eV and its dE/dP is 102.2 meV per GPa."]}, "run_times": {"this_property": ["r²SCAN+rVV10 relaxation in a fixed cell, 11 runs (40 atoms, 112 k-points): from 17 s (1 step) to 56 s (8 steps) on 16 vCPUs (AMD EPYC), summing to 8.0 min.", "r²SCAN+rVV10 single point with band energies, 3 runs (40 atoms): from 10 s (36 k-points, bands at 68 k-points) to 16 s (24 k-points, bands at 67 k-points) on 16 vCPUs (AMD EPYC), summing to 37 s.", "Together these used 2.3 vCPU-hours."]}}